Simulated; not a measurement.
{"formula": "MgMn2(PO4)2", "space_group": "P1", "property": "effective masses", "method": {"name": "r²SCAN+U without spin–orbit coupling or phonons, as the bare bands' conductivity masses, averaged over each edge's carriers at 300 K", "program": "The DFT code and BoltzTraP2 26.3.1"}, "notes": ["A carrier's mass is the harmonic mean over directions.", "The distance to the next band is the least at one k-point, among the states within 0.1 eV of the edge.", "A density-of-states mass is that of one band with both spins which would hold as many carriers.", "The moments are held in their order, which a real crystal may have lost at 300 K. Another order, even of nearly the same energy, can halve or double a heavy mass.", "These masses can depend strongly on the U, and with the same U two codes differed by a quarter in one of our tests. Real carriers in such a crystal may hop as small polarons, which are left out.", "The remaining notes are on the crystal's structure and ground state.", "In our tests on oxides of divalent Mn or Ni, the gap in r²SCAN with a U was mostly too narrow, by up to 1.8 eV.", "r²SCAN+U can choose the wrong magnetic order, or give one to a crystal that really has none."], "caution": "Some of these results are doubtful; see the notes after them.", "structure": {"cell": {"a": 5.113, "b": 4.903, "c": 7.689, "alpha": 83.9, "beta": 81.21, "gamma": 59.88}, "sites": [["Mg", "1a", 0, 0, 0], ["Mn", "1a", 0.3492, 0.3892, 0.3458], ["Mn", "1a", 0.6264, 0.6882, 0.657], ["P", "1a", 0.4183, 0.2731, 0.9305], ["P", "1a", 1.0076, 1.0091, 0.436], ["O", "1a", 0.1227, 0.8998, 0.2447], ["O", "1a", 0.1146, 0.5754, 0.9393], ["O", "1a", 0.2449, 0.7429, 0.5455], ["O", "1a", 0.3721, 0.011, 0.8695], ["O", "1a", 0.5464, 0.174, 0.1119], ["O", "1a", 0.6935, 0.032, 0.4899], ["O", "1a", 0.6863, 0.2899, 0.8147], ["O", "1a", 0.9773, 0.3335, 0.4557]], "relaxed_in": "r²SCAN+U (U = 1.7 eV on Mn)", "starting_structure": "a calculated one from the Materials Project"}, "values": {"electron_mass_mₑ": 0.53, "electron_masses_by_direction_mₑ": {"at 17° from the normal to the bc plane": 0.5, "at 16° from b": 0.51, "at 13° from the normal to the ab plane": 0.57}, "electron_density_of_states_mass_mₑ": 0.39, "effective_density_of_conduction_states_at_300_K_per_cm3": 6.2e+18, "conduction_bottom_at": "Γ", "distance_to_the_next_conduction_band_of_its_spin_eV": 1.19, "distance_to_the_conduction_bottom_of_the_other_spin_eV": 0.03, "hole_mass_mₑ": 10, "hole_masses_by_direction_mₑ": {"at 10° from the normal to the ac plane": 7.0, "at 18° from the normal to the ab plane": 12, "at 18° from a": 15}, "hole_density_of_states_mass_mₑ": 8.9, "effective_density_of_valence_states_at_300_K_per_cm3": 6.7e+20, "valence_top_at": "Γ", "distance_to_the_next_valence_band_of_its_spin_eV": 0.51, "distance_to_the_valence_top_of_the_other_spin_eV": 0.03}, "ground_state": {"method": "r²SCAN+U", "program": "dft", "energy_above_hull_meV_per_atom": 36, "magnetic_order": "ferrimagnetic"}, "notes_on_the_results": {"notes": ["The remaining notes are on the crystal's structure and ground state.", "The crystal's relaxation moved far from the starting structure."], "on_the_method": {"known_error": "We have no test on magnets or on bands as narrow as its holes', whose masses depend strongly on the functional and the U, and whose real carriers often hop as small polarons."}}, "run_times": {"this_property": ["r²SCAN+U single point with band energies, 6 runs (13 atoms, 288 k-points, spin-polarised): from 24 s (bands at 1 k-point) to 45 s (bands at 320 k-points) on 16 vCPUs (AMD EPYC), summing to 3.5 min.", "BoltzTraP2, band interpolation and Boltzmann transport (13 atoms, 4 bands, 690 irreducible k-points): 17 s on 4 vCPUs (AMD EPYC).", "Together these used 57 vCPU-minutes."]}}